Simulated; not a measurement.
{"formula": "Rb3FeCl5", "space_group": "I422", "property": "Bader charges", "method": {"name": "r²SCAN+U+rVV10 (U = 2.5 eV on Fe), with Bader's analysis of the density", "program": "our DFT code", "known_error": "In our tests on over 100 crystals, our DFT code's and VASP's mean charges of an element differed by 0.01 e in the median, and by about 0.3 e at most, in perchlorates, where our DFT code's match a calculation with all the electrons."}, "notes": ["Sites are numbered by element in the order of the structure's list, and are given only where an element's atoms differ by 0.05 e or more.", "A Bader charge is not an oxidation state: in a salt it's usually smaller, and in an alloy it also counts how the atoms share the space.", "Our own script averages the atoms' charges, and gives any maximum of the density on a bond between two like atoms of a non-metal or metalloid to those atoms.", "The remaining notes are on the crystal's structure and ground state.", "In our tests on five chlorides and bromides, the gap in r²SCAN with a U was up to 1.5 eV too narrow.", "r²SCAN+U+rVV10 can choose the wrong magnetic order, or give one to a crystal that really has none.", "With a U, an order of the d orbitals can distort a crystal far more than it really does."], "caution": "The crystal's structure or ground state is in some doubt; see the notes after the results.", "values": {"mean_charges_e": {"Rb": 0.87, "Fe": 1.3, "Cl": -0.78}, "charges_of_unlike_sites_e": {"Cl1": -0.85, "Cl2": -0.76}, "mean_basin_volumes_Å3": {"Rb": 27.3, "Fe": 13.2, "Cl": 34.2}}, "structure": {"cell": {"a": 8.626, "c": 14.311}, "sites": [["Rb", "2a", 0, 0, 0], ["Rb", "2b", 0, 0, 0.5], ["Rb", "8j", 0.1579, 0.6579, 0.25], ["Fe", "4c", 0, 0.5, 0], ["Cl", "4e", 0, 0, 0.2437], ["Cl", "16k", 0.1448, 0.3452, 0.4021]], "relaxed_in": "r²SCAN+U+rVV10 (U = 2.5 eV on Fe)", "starting_structure": "a calculated one from the Materials Project"}, "ground_state": {"method": "r²SCAN+U+rVV10", "program": "our DFT code", "energy_above_hull_meV_per_atom": 15, "magnetic_order": "antiferromagnetic", "kind_of_order_is_decided_in_this_method": false}, "notes_on_the_results": {"notes": ["The remaining notes are on the crystal's structure and ground state.", "The crystal's relaxation began in space group I4/mcm with 18 atoms in the primitive cell, and didn't keep that symmetry.", "The magnetic order is undecided, since the lowest states are too close to rank with confidence.", "The gap depends on the order: in r²SCAN+U+rVV10 and on the same k-points, another state, with a net moment of 4.0 μB per formula unit, has a gap that is 0.05 eV narrower."]}, "run_times": {"this_property": ["Our DFT code, r²SCAN+U+rVV10 single point with Bader charges (18 atoms, 75 k-points, spin-polarised): 57 s on 16 vCPUs (AMD EPYC)."]}}